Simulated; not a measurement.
{"formula": "CaScO(BO3)", "space_group": "Pnma", "property": "band gap", "method": {"name": "HSE06, without phonons or spin–orbit coupling, but for the values that name the coupling", "program": "dft"}, "values": {"band_gap_eV": 6.19, "gap_type": "direct", "valence_top_at": "Γ", "conduction_bottom_at": "Γ", "least_direct_gap_eV": 6.19, "band_gap_with_spin_orbit_eV": 6.19}, "structure": {"cell": {"a": 10.272, "b": 3.349, "c": 9.387}, "sites": [["Ca", "4c", 0.089, 0.25, 0.1563], ["Sc", "4c", 0.1085, 0.25, 0.5733], ["B", "4c", 0.1966, 0.25, 0.8649], ["O", "4c", 0.0028, 0.25, 0.3839], ["O", "4c", 0.0635, 0.25, 0.8752], ["O", "4c", 0.2576, 0.25, 0.7339], ["O", "4c", 0.2682, 0.25, 0.9897]], "relaxed_in": "r²SCAN", "starting_structure": "a measured one from the Crystallography Open Database"}, "ground_state": {"method": "r²SCAN", "program": "dft", "energy_above_hull_meV_per_atom": 0, "band_gap_eV": 4.83, "magnetic_order": "none"}, "notes_on_the_results": {"notes": ["Spin–orbit coupling doesn't change the gap in r²SCAN on this structure, and so is taken not to change HSE06's."], "on_the_method": {"known_error": "In our tests on 19 crystals other than halides to which it gave over 6 eV, HSE06 missed the measured gap, mostly an edge of absorption, by 0.65 eV on average, and was usually too narrow."}}, "run_times": {"this_property": ["HSE06 single point (28 atoms, 24 k-points): 89 s on 16 vCPUs (AMD EPYC).", "r²SCAN+SOC single point with band energies (28 atoms, 32 k-points, with a search for the band edges): 11 min on 16 vCPUs (AMD EPYC).", "Together these used 3.3 vCPU-hours.", "Of these, the runs added for a study of the band edges with spin–orbit coupling used 2.9 vCPU-hours."]}}